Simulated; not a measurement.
{"formula": "Y6BS5", "space_group": "C2/m", "property": "plasma frequency and Fermi velocity", "method": {"name": "r²SCAN", "program": "The DFT code and BoltzTraP2 26.3.1", "known_error": "In our tests on 28 metals, its plasma frequencies missed the measured ones by 13% in the median and were mostly too high, most of all in the magnets Fe and FeSn, at 1.7 and 2.6 times the measured."}, "notes": ["BoltzTraP2 interpolated the bands from 1686 irreducible k-points. The sums over the Fermi surface are at 300 K, without spin–orbit coupling. The plasma frequency is Drude's, unscreened. All electrons are taken to have one mean free path λ, which isn't calculated. Correlations that make electrons heavier are left out."], "structure": {"cell": {"a": 6.765, "b": 11.708, "c": 6.764, "beta": 109.45}, "sites": [["Y", "4i", 0.2328, 0, 0.7637], ["Y", "8j", 0.2343, 0.156, 0.2355], ["B", "2a", 0, 0, 0], ["S", "2d", 0, 0.5, 0.5], ["S", "4g", 0, 0.3338, 0], ["S", "4h", 0, 0.1716, 0.5]], "relaxed_in": "r²SCAN", "starting_structure": "a calculated one from the Alexandria database"}, "values": {"plasma_frequency_eV": 4.4, "rms_fermi_velocity_1e5_m_per_s": 6.95, "resistivity_times_mean_free_path_1e-16_ohm_m2": 18.2, "lowest_plasma_frequency_eV": 4.3, "highest_plasma_frequency_eV": 4.53, "resistivity_times_mean_free_path_along_best_axis_1e-16_ohm_m2": 16.9, "resistivity_times_mean_free_path_along_worst_axis_1e-16_ohm_m2": 19.1}, "ground_state": {"method": "r²SCAN", "program": "dft", "energy_above_hull_meV_per_atom": 0, "magnetic_order": "none"}, "notes_on_the_results": {"notes": ["The plasma frequency is 4.53 eV along b, 4.38 at 8° from a and 4.30 at 8° from the normal to the ab plane, with a root mean square of 4.40. On their own k-mesh, these sums have 0.32 states per eV and atom at the Fermi level.", "The resistivity times λ is 16.9 × 10⁻¹⁶ Ω m² along b, 18.7 at 16° from the normal to the bc plane and 19.1 at 16° from c, with a harmonic mean of 18.2."]}, "run_times": {"this_property": ["r²SCAN single point with band energies, 7 runs (12 atoms, 192 k-points): from 13 s (bands at 86 k-points) to 63 s (bands at 1,686 k-points) on 16 vCPUs (AMD EPYC), summing to 3.2 min.", "BoltzTraP2, band interpolation and Boltzmann transport, 4 runs (12 atoms): from 5 s (4 bands, 86 irreducible k-points) to 13 s (5 bands, 1,686 irreducible k-points) on 4 vCPUs (Intel Xeon), summing to 29 s.", "Together these used 53 vCPU-minutes."]}}